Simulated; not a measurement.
{"formula": "ZnVSiO5", "space_group": "P-1", "property": "lattice thermal conductivity", "of": {"temperature_K": 300}, "method": {"name": "the phonons' Boltzmann equation with three-phonon, four-phonon and isotope scattering but none by spins, and wave-like tunnelling between branches, on forces from r²SCAN+U", "program": "The DFT code, phono3py 4.13 and FourPhonon 1.3, with our own scripts for the force constants", "known_error": "In our test of r²SCAN near 300 K on 44 crystals that are bonded in three dimensions, it lay typically 13% above single crystals' measured values and 50% above polycrystals', and one in ten was off by a factor of 2. None of those was a metal or a magnet, or held hydrogen."}, "notes": ["The crystal is taken as perfectly ordered, and any mixing of its elements on one kind of site, as in a solid solution, would usually lower the conductivity, and greatly if their masses differ widely.", "The conductivity is a mean over directions, for the perfect lattice as it is at 0 K, whether or not that survives to this temperature.", "The force constants were fitted to the forces in 142 randomly displaced supercells, with Born charges found by perturbation theory with PBEsol+U, on the crystal as relaxed in that, with a U of 2.4 eV on V.", "The forces are those of the ferromagnetic state that was calculated, at 0 K. Heat that the spins carry is left out, and so is their scattering of phonons. That scattering would lower the lattice's part, above all where the spins are disordered. In our test at 300 K, MnF₂, MnO and MnTe, and NiO and Fe₂O₃ with a U, came out at 0.7 to 1.4 times their measured conductivities, but Cr₂O₃ at 3.4 times.", "The strongest bonds set the cubic forces' share, which says little of a loosely held atom.", "The carriers' medians are weighted by the heat that each mode carries, and that of the free path needn't be the product of the other two. These medians follow whichever modes still carry the heat, so more scattering can raise them.", "Branches are counted from the lowest at each wavevector.", "The phonons' mesh has 441 wavevectors, and a listed mode's share of the heat is that of all its equivalent wavevectors together. The modes nearest Γ also stand for the longer waves that the mesh misses, so their shares, and those of the lowest frequencies, depend on the mesh.", "Tunnelling between branches is in the conductivity, and is left out of the shares of the heat and of the medians.", "The heat capacity and the diffusivity too are the vibrations' alone.", "Wavevectors q are in the reciprocal axes of the conventional cell.", "The remaining notes are on the crystal's structure and ground state.", "r²SCAN+U can choose the wrong magnetic order, or give one to a crystal that really has none.", "A U can give moments to a compound with one d electron that really has none, as it does the metal SrVO₃, and VO₂, whose ions really pair."], "caution": "The crystal's structure or ground state is in some doubt; see the notes after the results.", "structure": {"cell": {"a": 5.139, "b": 5.46, "c": 7.087, "alpha": 106.6, "beta": 107.04, "gamma": 101.23}, "sites": [["Zn", "2i", 0.274, 0.6627, 0.2733], ["V", "1a", 0, 0, 0], ["V", "1b", 0, 0, 0.5], ["Si", "2i", 0.3154, 0.6461, 0.7571], ["O", "2i", 0.0818, 0.6514, 0.8727], ["O", "2i", 0.1026, 0.955, 0.2715], ["O", "2i", 0.2389, 0.7682, 0.5719], ["O", "2i", 0.3379, 0.3415, 0.6667], ["O", "2i", 0.3653, 0.1888, 0.0675]], "relaxed_in": "r²SCAN+U (U = 1 eV on V)", "starting_structure": "a calculated one from the Alexandria database"}, "values": {"conductivity_W_per_m_K": 4.4, "conductivity_by_axis_W_per_m_K": {"a": 4.4, "b": 4.4, "c": 4.3}, "principal_conductivities_W_per_m_K": [3.8, 4.2, 5.1], "isotopically_pure_conductivity_W_per_m_K": 4.4, "conductivity_in_100_nm_grains_W_per_m_K": 3.4, "conductivity_by_axis_within_one_100_nm_grain_W_per_m_K": {"a": 3.6, "b": 3.3, "c": 3.3}, "frequency_below_which_heat_is_carried_in_100_nm_grains_cm-1": {"50%": 112, "90%": 365}, "percent_of_heat_by_the_lowest_three_branches_in_100_nm_grains": 46, "lattice_thermal_diffusivity_mm2_per_s": 1.7, "isochoric_heat_capacity_MJ_per_m3_K": 2.65, "heat_carriers": {"median_free_path_nm": 15, "median_speed_km_per_s": 3.3, "median_lifetime_ps": 5.0, "percent_of_heat_capacity_that_carries_half_the_heat": 0.8}, "frequency_below_which_heat_is_carried_cm-1": {"50%": 73, "90%": 316}, "percent_of_heat_by_frequency_cm-1": {"0 to 50": 32, "50 to 100": 26, "100 to 150": 13, "150 to 200": 8, "200 to 250": 6, "250 to 300": 4, "300 to 350": 3, "350 to 400": 2, "400 to 450": 1, "450 to 500": 1, "over 500": 4}, "percent_of_heat_by_branch": {"1": 23, "2": 21, "3": 15, "4": 5, "5": 4, "6": 3, "7 to 48": 30}, "modes_that_carry_the_most_heat": [{"branch": 1, "at": "q = (0, 0, 1/7)", "equivalent_wavevectors": 2, "frequency_cm-1": 30, "speed_km_per_s": 4.0, "lifetime_ps": 80, "percent_of_heat": 5.9}, {"branch": 2, "at": "q = (1/9, −1/7, 0)", "equivalent_wavevectors": 2, "frequency_cm-1": 43, "speed_km_per_s": 4.0, "lifetime_ps": 38, "percent_of_heat": 3.2}, {"branch": 3, "at": "q = (0, 1/7, 0)", "equivalent_wavevectors": 2, "frequency_cm-1": 70, "speed_km_per_s": 6.8, "lifetime_ps": 11, "percent_of_heat": 2.8}, {"branch": 1, "at": "q = (1/9, 0, −1/7)", "equivalent_wavevectors": 2, "frequency_cm-1": 29, "speed_km_per_s": 3.4, "lifetime_ps": 37, "percent_of_heat": 2.1}, {"branch": 2, "at": "q = (1/9, 0, 0)", "equivalent_wavevectors": 2, "frequency_cm-1": 34, "speed_km_per_s": 3.9, "lifetime_ps": 27, "percent_of_heat": 2.0}, {"branch": 2, "at": "q = (0, 1/7, 0)", "equivalent_wavevectors": 2, "frequency_cm-1": 39, "speed_km_per_s": 3.9, "lifetime_ps": 22, "percent_of_heat": 1.9}, {"branch": 1, "at": "q = (0, 1/7, 0)", "equivalent_wavevectors": 2, "frequency_cm-1": 33, "speed_km_per_s": 3.4, "lifetime_ps": 28, "percent_of_heat": 1.9}, {"branch": 2, "at": "q = (0, 0, 1/7)", "equivalent_wavevectors": 2, "frequency_cm-1": 36, "speed_km_per_s": 4.6, "lifetime_ps": 17, "percent_of_heat": 1.6}], "heat_capacity_weighted_anharmonic_linewidth_percent_of_frequency": 2.8, "cubic_forces_at_classical_thermal_displacements_percent_of_harmonic": 15, "four_phonon_percent_of_heat_carrying_phonons_scattering": 12, "tunnelling_percent_of_conductivity": 14}, "ground_state": {"method": "r²SCAN+U", "program": "dft", "energy_above_hull_meV_per_atom": 46, "magnetic_order": "ferromagnetic", "kind_of_order_is_decided_in_this_method": false}, "notes_on_the_results": {"notes": ["The direction of the lowest principal value lies 45° from b.", "The conductivity would be 16% higher without four-phonon scattering, and unchanged in the relaxation-time approximation.", "Our own correction for the longest sound waves, which phono3py's mesh samples poorly, gives 13% of the conductivity.", "The grains' walls are taken to scatter every phonon. The conductivity in grains includes 0.60 W/(m K) of tunnelling, which was calculated again with the walls' scattering added to the modes' widths. The values by axis within one grain include tunnelling.", "Tunnelling isn't calculated again for the mean values without four-phonon scattering and with one isotope of each element, but is held at 0.60 W/(m K).", "By the fitted force constants, the lowest optical mode at Γ is 88 cm⁻¹, moving the atoms mostly along c, with 86% of its kinetic energy on Zn and 11% on O; and the lowest mode of the waves that double the cell, at q = (0, 1/2, 0), is 63 cm⁻¹, with 72% of its kinetic energy on Zn and 18% on O. A mode can be low because its atoms are heavy, so these shares needn't show which atom is held most loosely.", "A separate calculation of its harmonic spectrum, by frozen waves, found no imaginary mode at its own wavevectors.", "The remaining notes are on the crystal's structure and ground state.", "The magnetic order is undecided, since the lowest states are too close to rank with confidence.", "The gap depends on the order: in r²SCAN+U and on the same k-points, another state, with opposed spins and no net moment, has a gap that is 0.11 eV wider."]}, "run_times": {"this_property": ["Drawing of randomly displaced supercells: 3 s on 4 vCPUs (Intel Xeon).", "r²SCAN+U single point, 146 runs (spin-polarised): from 16 s (48 atoms, 12 k-points) to 83 s (80 atoms, 12 k-points) on 16 vCPUs, summing to 91 min.", "PBEsol+U single point, 4 runs (16 atoms, spin-polarised): from 9 s (36 k-points, light settings) to 22 s (60 k-points) on 4 vCPUs (Intel Xeon), summing to 58 s.", "PBEsol+U single point (16 atoms, 240 k-points, spin-polarised): 13 s on 16 vCPUs (AMD EPYC).", "PBEsol+U search for the lowest filling of the orbitals, 2 runs (16 atoms, 18 k-points, spin-polarised, light settings): 7 to 97 s each on 4 vCPUs (Intel Xeon).", "PBEsol+U relaxation (16 atoms, 60 k-points, spin-polarised, 7 steps): 12 s on 16 vCPUs (AMD EPYC).", "PBEsol+U single point with band energies, 3 runs (16 atoms, 240 k-points, spin-polarised): from 14 s (bands at 54 k-points) to 21 s (bands at 216 k-points) on 16 vCPUs (AMD EPYC), summing to 53 s.", "PBEsol+U DFPT permittivity and Born charges with their ground state (16 atoms, 144 k-points, further k-points of its own for the field's response, spin-polarised): 81 s on 16 vCPUs (AMD EPYC).", "phono3py and FourPhonon, phonon Boltzmann transport with three-phonon scattering and randomly sampled four-phonon processes, after a fit of force constants to given forces (16 atoms, 441 three-phonon q-points): 11 min on 16 vCPUs (AMD EPYC).", "Together these used 28 vCPU-hours."]}}